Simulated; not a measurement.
{"formula": "Nb2Cr3Al", "space_group": "R-3m", "property": "Bader charges", "method": {"name": "r²SCAN, with Bader's analysis of the density", "program": "our DFT code", "known_error": "In our tests on over 100 crystals, our DFT code's and VASP's mean charges of an element differed by 0.01 e in the median, and by about 0.3 e at most, in perchlorates, where our DFT code's match a calculation with all the electrons."}, "notes": ["A Bader charge is not an oxidation state: in a salt it's usually smaller, and in an alloy it also counts how the atoms share the space.", "Our own script averages the atoms' charges, and gives any maximum of the density on a bond between two like atoms of a non-metal or metalloid to those atoms.", "Electrons between the atoms, as in an electride, count as an atom's unless the density has a maximum there.", "The remaining notes are on the crystal's structure and ground state.", "r²SCAN puts the magnetic metals Cr, Fe and Co too low in energy beside many of their compounds, so one that has been made can seem unstable, most of all where that element is among its competing phases."], "values": {"mean_charges_e": {"Nb": 0.61, "Cr": -0.75, "Al": 1.02}, "mean_basin_volumes_Å3": {"Nb": 15.7, "Cr": 14.8, "Al": 8.8}}, "structure": {"cell": {"a": 4.816, "c": 12.647}, "sites": [["Nb", "6c", 0, 0, 0.3778], ["Cr", "9d", 0.5, 0, 0.5], ["Al", "3a", 0, 0, 0]], "relaxed_in": "r²SCAN", "starting_structure": "a calculated one from the Alexandria database"}, "ground_state": {"method": "r²SCAN", "program": "our DFT code", "energy_above_hull_meV_per_atom": 142, "magnetic_order": "none"}, "run_times": {"this_property": ["Our DFT code, r²SCAN single point with Bader charges (6 atoms, 10×10×10 k-mesh): 18 s on 4 vCPUs (AMD EPYC)."]}}